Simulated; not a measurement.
{"material": "amorphous Al₀.₉Ta₀.₁O₁.₁₆N₀.₂₉ on monolayer WS₂", "family": "amorphous insulators on monolayer channels", "design": {"channel": "WS2", "host": "Al", "guest": "Ta", "share": 0.1, "nitrogen": 0.2}, "what": "one cell of amorphous Al₀.₉Ta₀.₁O₁.₁₆N₀.₂₉", "formula": "Al45Ta5N14O59", "method": "Quenched from the melt with the learned potential PET-MAD, which also gave the vibrations, and relaxed with its cell in r²SCAN (our DFT code). The gap with vibrations is from one snapshot, so its difference from the gap at rest is noisy. A gap is at Γ. It passes over one filled level for every 20 anions, and up to as many empty ones that are spread over fewer than ten atoms. Our DFT code is version 0.2.0, and VASP is version 6.6.1, in our patched build r10. PET-MAD gives forces in two ways, as the gradient of its energy and by a quicker direct prediction, which needn't agree with it. This cell was quenched with the gradient, and the glasses in the method's own check against measurements with the direct forces. The optical permittivity is from r²SCAN in VASP.", "check_against_measurements": {"summary": "This method failed its check, against 20 barriers for holes by photoemission on MoS₂ and WS₂ of one or more layers. A change of insulator was 1.31 eV off (root mean square), where 0.5 was allowed and predicting no change gives 1.28. The values were 1.0 eV off, and the worst, one each of TiO₂ and ZnO, 2.5 eV. Three changes of channel on silica were 0.95 eV off, against 0.57. Six conduction edges by internal photoemission were from 0.4 eV too low to 1.4 eV too high. These figures are from before hydrogen was tethered to the anions in the melt. The channel's gap, which the barrier for electrons subtracts, is unchecked, as are the density, the permittivity and the bonds.", "properties": {}}, "caveats": ["By our own rule, a cell is partly crystallised if its cations' strongest Bragg peak is over half a perfect crystal's. Glassy ones have 0.15 to 0.4 of it, and some lie between.", "The hybrid's gaps of these glasses can miss those of real films by about 2 eV either way. Silica's is 9.9 eV against a measured 8.9 (Afanas'ev and Stesmans, 2000)."], "quench_ps": 14.1, "partly_crystallised": false, "density_g_cm3": 3.655, "optical_permittivity_zz": 3.133, "gap_ev": {"r2scan": 3.971, "hse06": 4.958, "dielectric_dependent_pbe0": 6.339, "dielectric_dependent_pbe0_with_vibrations": 5.776}, "cations": {"Al": {"anions_around": 4.333, "median_bond_angstrom": 1.815}, "Ta": {"anions_around": 5.2, "median_bond_angstrom": 1.94}}, "largest_force_left_ev_angstrom": 0.027, "structure_from_learned_potential": {"lattice_angstrom": [[11.395, 0.0, 0.0], [0.0, 11.395, 0.0], [0.0, 0.0, 11.395]], "sites_fractional": [["O", 0.5374, 0.6104, 0.1299], ["O", 0.0666, 0.4973, 0.3167], ["Ta", 0.0794, 0.2768, 0.18], ["N", 0.0757, 0.6859, 0.126], ["Al", 0.7937, 0.4012, 0.0894], ["O", 0.7725, 0.9661, 0.3723], ["O", 0.4618, 0.5546, 0.88], ["Al", 0.5255, 0.3153, 0.0836], ["Al", 0.175, 0.5507, 0.1664], ["O", 0.8774, 0.4663, 0.6611], ["O", 0.2084, 0.2396, 0.6596], ["O", 0.8528, 0.7646, 0.0353], ["Al", 0.2394, 0.3923, 0.6251], ["Al", 0.6312, 0.4107, 0.3511], ["O", 0.3974, 0.3021, 0.9792], ["Al", 0.3382, 0.8693, 0.2445], ["O", 0.9527, 0.613, 0.5049], ["Ta", 0.6407, 0.8697, 0.3815], ["O", 0.2888, 0.7836, 0.5959], ["Al", 0.0195, 0.641, 0.3684], ["O", 0.3138, 0.371, 0.4843], ["O", 0.5909, 0.2244, 0.8572], ["O", 0.3839, 0.1215, 0.5403], ["Al", 0.8947, 0.1597, 0.9446], ["O", 0.4347, 0.4114, 0.1682], ["O", 0.6383, 0.9202, 0.0089], ["Al", 0.3217, 0.4118, 0.0577], ["O", 0.7451, 0.2598, 0.6535], ["N", 0.4861, 0.8406, 0.772], ["N", 0.2827, 0.9576, 0.3738], ["O", 0.5332, 0.5328, 0.3612], ["Al", 0.361, 0.6652, 0.9368], ["Al", 0.6146, 0.5953, 0.4811], ["O", 0.8259, 0.302, 0.9629], ["O", 0.8897, 0.6016, 0.2743], ["O", 0.4522, 0.9226, 0.1609], ["Al", 0.5259, 0.0159, 0.0654], ["Al", 0.8677, 0.1707, 0.707], ["O", 0.471, 0.7676, 0.9893], ["N", 0.011, 0.1548, 0.8216], ["Al", 0.162, 0.8077, 0.0113], ["O", 0.9796, 0.0553, 0.4434], ["Al", 0.0371, 0.0337, 0.0963], ["Ta", 0.499, 0.4756, 0.7141], ["N", 0.1229, 0.2586, 0.3581], ["O", 0.5453, 0.0316, 0.3577], ["Al", 0.8511, 0.7316, 0.4879], ["O", 0.2935, 0.5704, 0.046], ["Al", 0.4271, 0.2672, 0.4749], ["O", 0.0047, 0.9362, 0.2161], ["Al", 0.2293, 0.1203, 0.323], ["O", 0.4252, 0.0311, 0.9435], ["Al", 0.6901, 0.3349, 0.8896], ["Al", 0.5158, 0.1603, 0.2782], ["O", 0.6346, 0.8106, 0.2328], ["O", 0.8533, 0.5418, 0.037], ["O", 0.2197, 0.858, 0.1494], ["N", 0.4998, 0.8661, 0.4968], ["O", 0.5125, 0.3281, 0.6122], ["Al", 0.5788, 0.5544, 0.992], ["Al", 0.8021, 0.3753, 0.5654], ["O", 0.0084, 0.1838, 0.0574], ["O", 0.9392, 0.7981, 0.3751], ["O", 0.6456, 0.4399, 0.7829], ["O", 0.4161, 0.1786, 0.7526], ["Al", 0.4301, 0.5619, 0.244], ["Al", 0.1679, 0.8267, 0.7138], ["O", 0.742, 0.4167, 0.2464], ["N", 0.7602, 0.8643, 0.8279], ["N", 0.1742, 0.3898, 0.1129], ["Al", 0.3035, 0.1165, 0.6763], ["Ta", 0.4549, 0.7714, 0.6244], ["O", 0.4001, 0.7264, 0.2523], ["Al", 0.4471, 0.18, 0.8983], ["Al", 0.7932, 0.9043, 0.9862], ["Al", 0.6002, 0.8083, 0.8892], ["N", 0.64, 0.4098, 0.0236], ["O", 0.1485, 0.7427, 0.3651], ["O", 0.2774, 0.5255, 0.2883], ["O", 0.8883, 0.3379, 0.4294], ["Ta", 0.0226, 0.5453, 0.6581], ["O", 0.558, 0.2782, 0.3773], ["O", 0.8534, 0.0321, 0.6435], ["Al", 0.0955, 0.016, 0.8361], ["Al", 0.9954, 0.22, 0.4558], ["O", 0.6108, 0.0555, 0.6714], ["Al", 0.5795, 0.2019, 0.6966], ["Al", 0.8175, 0.6478, 0.9259], ["O", 0.0988, 0.4186, 0.7449], ["N", 0.5499, 0.1633, 0.1243], ["O", 0.8872, 0.8208, 0.6041], ["Al", 0.2099, 0.8447, 0.4694], ["O", 0.1561, 0.1111, 0.1859], ["N", 0.2412, 0.9894, 0.759], ["O", 0.1109, 0.9025, 0.5687], ["O", 0.8833, 0.0201, 0.0283], ["N", 0.5198, 0.6099, 0.6132], ["O", 0.3363, 0.4554, 0.7213], ["O", 0.1038, 0.953, 0.9814], ["O", 0.9311, 0.3587, 0.1784], ["Al", 0.1948, 0.4268, 0.3911], ["Al", 0.9187, 0.9498, 0.343], ["Al", 0.3587, 0.9144, 0.8525], ["Al", 0.8923, 0.4419, 0.3065], ["N", 0.2553, 0.7798, 0.8832], ["O", 0.3687, 0.1863, 0.3293], ["O", 0.0222, 0.8924, 0.7712], ["O", 0.7879, 0.1169, 0.8344], ["N", 0.6987, 0.7269, 0.459], ["O", 0.7, 0.4621, 0.4845], ["O", 0.9058, 0.6542, 0.8014], ["Al", 0.0982, 0.8103, 0.2315], ["Al", 0.0749, 0.2661, 0.7309], ["O", 0.9771, 0.239, 0.6095], ["O", 0.1351, 0.4767, 0.5386], ["Al", 0.4245, 0.0021, 0.4502], ["Al", 0.8932, 0.8021, 0.7573], ["Al", 0.9154, 0.6528, 0.1292], ["Al", 0.5138, 0.7667, 0.1442], ["Al", 0.7309, 0.0007, 0.7432], ["Al", 0.9683, 0.9553, 0.5813], ["O", 0.6655, 0.663, 0.9197], ["O", 0.1037, 0.6828, 0.692]]}, "structure_after_r2scan": {"lattice_angstrom": [[11.668, 0.106, 0.053], [0.106, 11.077, 0.098], [0.053, 0.098, 11.456]], "sites_fractional": [["O", 0.537, 0.6062, 0.1301], ["O", 0.0785, 0.5042, 0.3112], ["Ta", 0.0774, 0.2803, 0.1809], ["N", 0.0763, 0.6874, 0.1249], ["Al", 0.7892, 0.4003, 0.0883], ["O", 0.7667, 0.9713, 0.3563], ["O", 0.4642, 0.5541, 0.8804], ["Al", 0.5266, 0.3149, 0.0803], ["Al", 0.1751, 0.5503, 0.1757], ["O", 0.8787, 0.464, 0.6626], ["O", 0.2114, 0.2411, 0.6612], ["O", 0.8523, 0.7663, 0.0356], ["Al", 0.2413, 0.3975, 0.6262], ["Al", 0.6279, 0.4092, 0.3523], ["O", 0.3999, 0.305, 0.9782], ["Al", 0.3367, 0.8687, 0.2432], ["O", 0.95, 0.6071, 0.5033], ["Ta", 0.6396, 0.8724, 0.3785], ["O", 0.2865, 0.7856, 0.5969], ["Al", 0.0154, 0.6407, 0.3681], ["O", 0.3141, 0.3723, 0.4866], ["O", 0.5887, 0.2205, 0.8554], ["O", 0.3842, 0.1181, 0.5409], ["Al", 0.8986, 0.1629, 0.943], ["O", 0.4358, 0.4057, 0.1701], ["O", 0.6383, 0.9221, 0.0065], ["Al", 0.3225, 0.4098, 0.0642], ["O", 0.751, 0.259, 0.6481], ["N", 0.4859, 0.8414, 0.7718], ["N", 0.2812, 0.9561, 0.3732], ["O", 0.5324, 0.5353, 0.3624], ["Al", 0.3637, 0.6643, 0.9407], ["Al", 0.6117, 0.5991, 0.4804], ["O", 0.8246, 0.3028, 0.965], ["O", 0.8911, 0.5999, 0.2731], ["O", 0.4496, 0.9232, 0.1608], ["Al", 0.5245, 0.0157, 0.0646], ["Al", 0.8746, 0.1745, 0.7059], ["O", 0.4725, 0.7683, 0.9891], ["N", 0.0102, 0.1564, 0.8208], ["Al", 0.1643, 0.8042, 0.0123], ["O", 0.9697, 0.0561, 0.4367], ["Al", 0.0365, 0.0355, 0.0957], ["Ta", 0.4984, 0.4742, 0.7169], ["N", 0.1245, 0.2587, 0.3593], ["O", 0.5392, 0.0292, 0.3576], ["Al", 0.8488, 0.73, 0.493], ["O", 0.2977, 0.572, 0.0531], ["Al", 0.4269, 0.2672, 0.4768], ["O", 0.0039, 0.9369, 0.216], ["Al", 0.2293, 0.1218, 0.322], ["O", 0.4241, 0.031, 0.9447], ["Al", 0.6913, 0.3278, 0.8885], ["Al", 0.5095, 0.162, 0.2768], ["O", 0.6288, 0.8053, 0.2353], ["O", 0.8523, 0.5415, 0.0391], ["O", 0.2216, 0.8561, 0.1493], ["N", 0.4992, 0.8598, 0.4964], ["O", 0.5142, 0.3271, 0.6099], ["Al", 0.5785, 0.556, 0.9909], ["Al", 0.8027, 0.3802, 0.5642], ["O", 0.0101, 0.189, 0.0566], ["O", 0.9333, 0.7995, 0.3803], ["O", 0.6442, 0.4344, 0.7792], ["O", 0.4184, 0.1762, 0.7496], ["Al", 0.4298, 0.5584, 0.2448], ["Al", 0.1688, 0.8264, 0.7164], ["O", 0.7354, 0.4125, 0.2452], ["N", 0.7649, 0.8645, 0.8293], ["N", 0.176, 0.3894, 0.1136], ["Al", 0.3061, 0.116, 0.6773], ["Ta", 0.449, 0.7717, 0.6271], ["O", 0.4, 0.7238, 0.2525], ["Al", 0.4462, 0.1815, 0.8942], ["Al", 0.7918, 0.9088, 0.9854], ["Al", 0.6003, 0.8117, 0.8876], ["N", 0.6403, 0.4072, 0.0206], ["O", 0.1409, 0.7455, 0.3674], ["O", 0.2827, 0.5219, 0.29], ["O", 0.8886, 0.3406, 0.4297], ["Ta", 0.02, 0.5457, 0.6592], ["O", 0.5523, 0.2771, 0.3778], ["O", 0.8608, 0.0315, 0.6472], ["Al", 0.0967, 0.0154, 0.8372], ["Al", 0.9965, 0.2213, 0.4535], ["O", 0.6195, 0.0532, 0.6695], ["Al", 0.5813, 0.2008, 0.6949], ["Al", 0.8161, 0.6503, 0.9268], ["O", 0.0997, 0.4202, 0.7462], ["N", 0.5512, 0.1615, 0.1264], ["O", 0.8921, 0.8171, 0.6071], ["Al", 0.205, 0.845, 0.4711], ["O", 0.1539, 0.1115, 0.1875], ["N", 0.241, 0.9893, 0.761], ["O", 0.1091, 0.9088, 0.57], ["O", 0.8846, 0.0221, 0.0279], ["N", 0.52, 0.6097, 0.6132], ["O", 0.3382, 0.4587, 0.7196], ["O", 0.1057, 0.9543, 0.9839], ["O", 0.9277, 0.3591, 0.1823], ["Al", 0.1965, 0.4274, 0.3931], ["Al", 0.9111, 0.9511, 0.3363], ["Al", 0.3584, 0.9128, 0.8548], ["Al", 0.8758, 0.4402, 0.305], ["N", 0.2574, 0.7768, 0.8848], ["O", 0.3658, 0.1859, 0.3283], ["O", 0.0282, 0.8861, 0.7809], ["O", 0.7913, 0.1248, 0.8333], ["N", 0.7001, 0.7302, 0.4634], ["O", 0.7002, 0.4634, 0.48], ["O", 0.9085, 0.651, 0.8053], ["Al", 0.1014, 0.8119, 0.2301], ["Al", 0.0781, 0.2648, 0.7274], ["O", 0.9857, 0.2358, 0.6065], ["O", 0.1345, 0.477, 0.5388], ["Al", 0.4196, 0.998, 0.448], ["Al", 0.9001, 0.804, 0.7604], ["Al", 0.9192, 0.6521, 0.1269], ["Al", 0.5118, 0.7653, 0.1451], ["Al", 0.7382, 0.0042, 0.7433], ["Al", 0.9661, 0.9549, 0.5704], ["O", 0.6669, 0.663, 0.9193], ["O", 0.1036, 0.6829, 0.6881]]}, "run_times": ["r²SCAN and HSE06 on the channel in our DFT code, 2 runs (3 to 12 atoms): 22 to 28 s each on 16 vCPUs (AMD EPYC, Intel Xeon).", "melt and quench of the film with PET-MAD, 16 runs (152 atoms): 901 to 2,633 s each on 4 vCPUs (AMD EPYC, Intel Xeon).", "relaxation of the sheet on the film with PET-MAD and D3, 16 runs (188 atoms): 543 to 1,011 s each on 4 vCPUs (AMD EPYC).", "r²SCAN+rVV10 relaxation of the stack in our DFT code, 16 runs (188 atoms): 51 to 199 s each on 16 vCPUs (AMD EPYC, Intel Xeon).", "melt, quench and vibrations of the glass with PET-MAD, on its energy's gradient, 6 runs (123 atoms): 2,535 to 4,511 s each on 4 vCPUs (Intel Xeon).", "r²SCAN relaxation of the glass in our DFT code, 6 runs (123 atoms): 158 to 336 s each on 16 vCPUs (AMD EPYC, Intel Xeon).", "levels of the glass in our DFT code, once with HSE06 and twice with dielectric-dependent PBE0, 6 runs (123 atoms): 156 to 333 s each on 16 vCPUs (AMD EPYC, Intel Xeon)."]}